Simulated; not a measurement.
{"capacitor": "A film of wurtzite Al₀.₆₇Sc₀.₃₃N (0001), 6 cation planes thick, at the polar bulk's lattice, between Pt(111) electrodes", "model": "It's a periodic stack at 0 K, which starts as one domain with abrupt, coherent interfaces, though the search may move their outermost anions. One slab of the electrode joins the film's top to the next image's bottom, which shorts the capacitor. The cell's area is 27.6 Å², each plane has 3 of the film's cations, and the electrodes are strained onto it. The alloy is one ordered arrangement, with the same composition in every layer, and its rarer cations in zigzag chains of neighbours across the film, so its gap can differ from a random alloy's. Unless a change is named, the film starts stoichiometric, in whole bilayers. Polarisation is counted from the flat, layered form's, so it points to the metal-polar face.", "method": "Plane-wave PAW DFT in VASP 6.6.1 at 520 eV, with 6 irreducible k-points, Gaussian smearing of 0.15 eV and no spin. For each face the learned potential PET-MAD proposed structures, from a basin-hopping search of the registry and the outermost atoms' places, at one orientation of the electrode. Where it found several low ones, they were ranked by three DFT steps each, in a film of 6 cation planes whose middle was held as in the bulk. The whole stack's atoms and its third cell vector were then relaxed in r²SCAN+rVV10, with PET-MAD proposing the steps. Every other method is a single point on that structure. A barrier is the distance from the Fermi level to the film's band edge, extrapolated to its outermost cations along the straight line of the electrostatic potential at its middle's atoms, whose slope is the field. In a polar (001) fluorite that line is fitted with a tail from each face, which falls to 31% a plane, so its field is the one that the middle would have without the faces' distortions. r²SCAN+rVV10's edges are those of a crystal that repeats the film's middle, on a Γ-centred mesh and without spin–orbit coupling. Each other method's edges are those, moved by its difference from r²SCAN+rVV10 in the bulk. r²SCAN+rVV10, PBEsol, LDA and RPBE, whose gaps are too small, are each self-consistent in the whole stack, as is TASK, whose gap is wider. The values with HSE06's edges keep r²SCAN+rVV10's potential and Fermi level in the stack. The polarisation is the Berry phase of the crystal that repeats the middle, and the displacement field adds the electrons' response to the film's field, by PBEsol's optical permittivity. A layer's offset is null where it lacks a fifth or more of the bulk's anions. A contact is a pair within 1.2 times the sum of its covalent radii, and isn't a bond where anions lie between two metals.", "known_errors": "These ideal interfaces miss our marks against measured ones, which are rough, oxidised and full of defects. Our 52 barriers with HSE06's edges are a mean of 0.6 eV (28%) off, counting three that we couldn't calculate as wholly wrong, and their changes between electrodes 0.47 eV (94%), with 71% of signs right. In GaN the Fermi level always came out too near the valence band, by up to 1.2 eV. In our own tests, HSE06 in the whole stack differed from its edges alone by a mean of 0.15 eV, and by up to 0.7 (25%). An electrode twice as thick moved two stacks' barriers by up to 0.07 eV (3%), and Quantum ESPRESSO matched VASP's PBEsol barriers to a mean of 0.01 eV (under 1%). The barriers' changes on switching also miss our mark. Eight are a mean of 0.7 eV (130%) from measured ones, which is worse than guessing no change. SrRuO₃'s screening length on BaTiO₃ is 2.1 and 3.4 times two measured ones. An electrode twice as thick moved two stacks' changes by 0.05 eV (14 and 10%). Faces of nearly the same energy can have very different barriers, and the search can miss a lower one. Between HfO₂, Hf₀.₅Zr₀.₅O₂ and ZrO₂ on one electrode, beyond the usual shift between those films, 30% of the barriers differed by over 0.25 eV (14% of their mean), and the worst by 2.5 eV, which can reverse the change on switching. So such a difference may come from the face that was found, and not from the film or electrode.", "doubts": ["Some of these results are doubtful; see the notes after them."], "the_film's_bulk": {"lattice": "stress-free", "atoms_in_its_cell": 12, "that_cell's_r²SCAN+rVV10_edges_A": [5.636, 5.657, 4.96], "angles_deg": [90.0, 90.0, 119.9], "gaps_eV": {"r²SCAN+rVV10": 3.28, "PBEsol": 2.8, "LDA": 2.75, "RPBE": 2.94, "TASK": 3.93, "HSE06": 4.2}, "the_polar_phase's_r²SCAN+rVV10_polarisation_across_the_film_uC_per_cm2": 106.3, "its_PBEsol_optical_permittivity": 5.7}, "the_electrodes": {"crystal": "fcc Pt", "face": "Pt(111)", "r²SCAN+rVV10_bulk_a_b_c_A": [3.935, 3.935, 3.935], "principal_strains_to_fit_the_film_percent": [1.8, 1.3], "atomic_planes": 5, "atoms_in_its_first_plane": {"Pt": 4}}, "on_switching": {"about": "The downward state is the upward one inverted. Each polarity has its own lowest interfaces, so these include any change in their bonding or registry, which a real electrode may not follow. The effective screening length is ε₀ times the barrier's change over the displacement field's, and is negative where that bonding outweighs the imperfect screening."}, "polarised_upwards": {"outcome": "It stays polar, with 103% of the bulk's polarisation across its middle.", "between_the_outermost_cation_planes_A": 12.51, "barriers_at_the_bottom_and_top_eV": {"HSE06's edges on r²SCAN+rVV10's line-up": {"for_electrons": [2.32, 2.53], "for_holes": [1.94, 1.73]}, "r²SCAN+rVV10": {"for_electrons": [1.99, 2.2], "for_holes": [1.37, 1.16]}, "PBEsol": {"for_electrons": [1.66, 1.86], "for_holes": [1.2, 1.0]}, "LDA": {"for_electrons": [1.63, 1.81], "for_holes": [1.19, 1.01]}, "RPBE": {"for_electrons": [1.77, 1.96], "for_holes": [1.24, 1.05]}, "TASK": {"for_electrons": [2.48, 2.7], "for_holes": [1.52, 1.3]}, "PBEsol_on_a_finer_k-mesh": {"for_electrons": [1.65, 1.85], "for_holes": [1.21, 1.02]}, "r²SCAN+rVV10_with_spin": {"for_electrons": [1.99, 2.19], "for_holes": [1.37, 1.16]}}, "r²SCAN+rVV10_in_the_middle": {"upward_polarisation_of_its_structure_at_no_field_uC_per_cm2": 109.1, "upward_displacement_field_uC_per_cm2": 110.0, "strain_across_the_film_percent": 0.2}, "r²SCAN+rVV10_cation_planes_from_the_bottom": {"height_A": [0.0, 2.52, 5.01, 7.49, 9.97, 12.51], "cations'_offset_above_their_layer's_anions_A": [0.45, 0.52, 0.52, 0.51, 0.51, 0.57], "that_offset_in_the_bulk_A": [0.5, 0.5, 0.5, 0.5, 0.5, 0.5], "states_at_the_Fermi_level_per_eV_and_cation": [0.022, 0.0026, 0.00066, 0.00085, 0.0096, 0.017], "cations'_mean_Bader_charge_e": [2.23, 2.23, 2.22, 2.23, 2.23, 2.18]}, "r²SCAN+rVV10_interfaces": {"bottom": {"outermost_cations_to_the_electrode's_first_plane_A": 2.58, "that_plane's_buckling_A": 0.4, "outermost_non-metals'_heights_beyond_those_cations_A": {"N": [0.33, 0.51, 0.51]}, "contacts_from_the_film_to_the_electrode": [{"pair": "N–Pt", "per_nm2": 10.9, "shortest_and_mean_A": [2.09, 2.12]}, {"pair": "Sc–Pt", "per_nm2": 14.5, "shortest_and_mean_A": [2.67, 3.32]}, {"pair": "Al–Pt", "per_nm2": 21.7, "shortest_and_mean_A": [3.01, 3.05]}], "Bader_charge_of_the_electrode's_nearer_half_e_per_nm2": 0.67, "outermost_non-metals'_mean_Bader_charges_e": {"N": -1.82}, "search": "PET-MAD relaxed 192 structures, and DFT tried 4. In J/m² over the chosen one they had 0.00, 0.01, 0.24, 0.23 in r²SCAN+rVV10, roughly, and 0.00, 0.07, 0.19, 0.21 on PET-MAD."}, "top": {"outermost_cations_to_the_electrode's_first_plane_A": 2.42, "that_plane's_buckling_A": 0.07, "outermost_non-metals'_heights_beyond_those_cations_A": {"N": [-0.62, -0.62, -0.47]}, "contacts_from_the_film_to_the_electrode": [{"pair": "Al–Pt", "per_nm2": 7.2, "shortest_and_mean_A": [2.54, 2.54]}, {"pair": "Sc–Pt", "per_nm2": 14.5, "shortest_and_mean_A": [2.7, 3.13]}], "Bader_charge_of_the_electrode's_nearer_half_e_per_nm2": -5.31, "outermost_non-metals'_mean_Bader_charges_e": {"N": -2.18}, "search": "PET-MAD relaxed 192 structures, and DFT tried 4. In J/m² over the chosen one they had 0.00, 0.02, 0.01, 0.26 in r²SCAN+rVV10, roughly, and 0.00, 0.01, 0.03, 0.30 on PET-MAD."}}, "r²SCAN+rVV10_structure": {"formula": "N18Sc6Al12Pt20", "cell_A": [[5.636, 0.0, 0.0], [-2.818, 4.905, 0.0], [0.297, 1.639, 26.523]], "atoms_x_y_z_A": "Pt 2.87 3.24 -4.87; Pt 4.17 0.82 -4.87; Pt 1.43 0.90 -4.84; Pt 0.01 3.30 -4.80; Pt 5.62 0.01 -2.83; Pt -1.33 2.33 -2.52; Pt 1.49 2.58 -2.52; Pt -0.18 4.89 -2.44; N -1.04 1.86 -0.51; N 1.78 3.07 -0.51; N 2.14 0.01 -0.33; Sc 5.62 0.01 -0.16; Al 0.04 3.25 0.08; Al 2.85 1.68 0.08; N 0.11 3.14 1.96; N 2.93 1.79 1.96; N 5.52 0.01 2.06; Sc 1.95 0.01 2.48; Al -0.92 1.68 2.54; Al 1.90 3.25 2.54; N -0.99 1.79 4.42; N 1.83 3.15 4.42; N 2.04 0.01 4.63; Sc 5.59 0.01 4.98; Al 0.05 3.23 5.03; Al 2.86 1.70 5.03; N 0.13 3.13 6.91; N 2.95 1.80 6.91; N 5.52 0.01 7.13; Sc 1.99 0.01 7.42; Al -0.92 1.70 7.53; Al 1.90 3.23 7.53; N -0.99 1.80 9.41; N 1.82 3.13 9.41; N 2.07 0.01 9.56; Sc 5.62 0.01 9.89; Al 0.04 3.25 10.01; Al 2.86 1.68 10.01; N 2.93 1.78 11.89; N 0.11 3.15 11.90; N 5.51 0.01 12.04; Al -0.92 1.68 12.50; Al 1.90 3.25 12.50; Sc 1.97 0.01 12.53; Pt 0.27 0.03 14.91; Pt -1.14 2.46 14.91; Pt 1.68 2.49 14.91; Pt 3.11 0.02 14.97; Pt -1.14 4.11 17.21; Pt 0.26 1.64 17.21; Pt 3.08 1.65 17.23; Pt 1.69 4.09 17.24; Pt 0.28 3.30 19.44; Pt 3.11 3.29 19.45; Pt 4.52 0.82 19.46; Pt 1.70 0.85 19.47"}}, "notes_on_the_results": {"doubts": ["The film is too thin for its middle to be clear of its faces' distortions. "]}, "run_times": ["r²SCAN+rVV10 relaxation of the film's bulk crystal in VASP (12 atoms): 1,844 s on 32 vCPUs (AMD EPYC).", "r²SCAN+rVV10, PBEsol, LDA, RPBE, TASK band edges of the film's bulk crystal in VASP (12 atoms): 82 s on 32 vCPUs (Intel Xeon).", "HSE06 band edges of the film's bulk crystal in VASP (12 atoms): 927 s on 32 vCPUs (AMD EPYC).", "r²SCAN+rVV10 Berry phases and PBEsol optical permittivity of the film's bulk crystal in VASP (12 atoms): 672 s on 32 vCPUs (AMD EPYC).", "r²SCAN+rVV10 relaxation of an electrode's bulk crystal in VASP (4 atoms): 309 s on 16 vCPUs (AMD EPYC).", "search for an interface's structure with the learned potential PET-MAD, 2 runs (44 atoms): 231 to 263 s each on 32 vCPUs (AMD EPYC, Intel Xeon).", "first relaxation of a capacitor with the learned potential PET-MAD, 7 runs (56 atoms): 20 to 23 s each on 8 vCPUs (AMD EPYC).", "r²SCAN+rVV10 relaxation of a capacitor in VASP, with steps from PET-MAD, 8 runs (56 atoms): 666 to 1,033 s each on 32 vCPUs (AMD EPYC, Intel Xeon).", "r²SCAN+rVV10 single point of a capacitor in VASP, with Bader charges by critic2 (56 atoms): 431 s on 32 vCPUs (AMD EPYC).", "PBEsol, LDA, RPBE single points of a capacitor in VASP (56 atoms): 288 s on 32 vCPUs (Intel Xeon).", "PBEsol single point of a capacitor in VASP (56 atoms): 320 s on 32 vCPUs (AMD EPYC).", "r²SCAN+rVV10 single point of a capacitor with spin in VASP (56 atoms): 708 s on 32 vCPUs (AMD EPYC).", "TASK single point of a capacitor in VASP (56 atoms): 329 s on 32 vCPUs (AMD EPYC).", "r²SCAN+rVV10 band edges and Berry phase of a crystal that repeats the film's middle in VASP (12 atoms): 88 s on 32 vCPUs (AMD EPYC)."]}